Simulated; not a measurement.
{"formula": "C12H8Br2S", "space_group": "Pc", "property": "relaxed structure and formation energy", "method": {"name": "r²SCAN+rVV10", "program": "dft", "known_error": "On molecular and organic crystals with hydrogen in our tests, none with a Hubbard U, it put 14 formation energies 0.1 eV per atom below their measured enthalpies, and made volumes 5% too small, on average. Its competing phases and elements may have used any of our builds. Put on one zero, their energies agreed within 0.13 meV per atom in nine of ten, but about one magnetic run in fifty ended in another state."}, "notes": ["The hull is built from a list of measured and predicted phases of these elements, in the same method. Most of those were relaxed by a learned potential and then loosely by DFT, which in a few left the potential's cell as it was.", "The formation energy leaves out zero-point energy, which matters with so much hydrogen.", "The cohesive energy is relative to free atoms, and not to free molecules.", "An organic compound can lie far above the hull and still keep, since its bonds change only over high barriers.", "The groups are judged by their atoms' distances, and leave out bonds to metals.", "A label such as C1 counts that element's sites, in the structure's order.", "The formation energy is relative to graphite, H₂ molecules, orthorhombic S₈ and solid Br₂.", "Our list of phases has no other structure of this formula, so none was compared.", "In a crystal of molecules, the gap in r²SCAN+rVV10 was typically 35 to 45% narrower than by G₀W₀ in our tests."], "structure": {"cell": {"a": 3.893, "b": 14.541, "c": 9.849, "beta": 96.4}, "sites": [["C", "2a", 0, 0.0071, 0], ["C", "2a", 0.0744, 0.155, 0.4647], ["C", "2a", 0.1368, 0.0772, 0.5451], ["C", "2a", 0.3578, 0.3356, 0.9381], ["C", "2a", 0.5432, 0.3281, 0.0657], ["C", "2a", 0.5586, 0.4856, 0.0248], ["C", "2a", 0.6081, 0.2428, 0.1386], ["C", "2a", 0.6582, 0.417, 0.1145], ["C", "2a", 0.7277, 0.0653, 0.2958], ["C", "2a", 0.7945, 0.0125, 0.8752], ["C", "2a", 0.8103, 0.2341, 0.2582], ["C", "2a", 0.8696, 0.1506, 0.3382], ["H", "2a", 0.0494, 0.0685, 0.0616], ["H", "2a", 0.1877, 0.2205, 0.4988], ["H", "2a", 0.2976, 0.0821, 0.6421], ["H", "2a", 0.4774, 0.183, 0.0912], ["H", "2a", 0.5641, 0.0597, 0.1999], ["H", "2a", 0.6826, 0.078, 0.841], ["H", "2a", 0.8096, 0.429, 0.2117], ["H", "2a", 0.9431, 0.2946, 0.3027], ["S", "2a", 0.325, 0.4463, 0.8774], ["Br", "2a", 0.1606, 0.2396, 0.8298], ["Br", "2a", 0.6646, 0.3895, 0.5454]], "relaxed_in": "r²SCAN+rVV10", "before_relaxation": {"source": "a measured one from the Crystallography Open Database", "space_group": "Pc", "cell": {"a": 3.942, "b": 14.65, "c": 9.979, "beta": 97.04}, "sites": [["C", "2a", 0, 0.0042, 0], ["C", "2a", 0.0699, 0.1567, 0.4665], ["C", "2a", 0.1349, 0.079, 0.5463], ["C", "2a", 0.3553, 0.3369, 0.9438], ["C", "2a", 0.5393, 0.3292, 0.0702], ["C", "2a", 0.555, 0.4864, 0.0305], ["C", "2a", 0.6035, 0.2439, 0.1433], ["C", "2a", 0.6544, 0.4182, 0.1196], ["C", "2a", 0.7294, 0.0673, 0.2992], ["C", "2a", 0.7974, 0.0093, 0.877], ["C", "2a", 0.8045, 0.2359, 0.2619], ["C", "2a", 0.8671, 0.1521, 0.3414], ["H", "2a", 0.0458, 0.0566, 0.0518], ["H", "2a", 0.1628, 0.2124, 0.4969], ["H", "2a", 0.2676, 0.0829, 0.6298], ["H", "2a", 0.4989, 0.1914, 0.1056], ["H", "2a", 0.5899, 0.0628, 0.2172], ["H", "2a", 0.7063, 0.0652, 0.8466], ["H", "2a", 0.7823, 0.4278, 0.2031], ["H", "2a", 0.9141, 0.2886, 0.2966], ["S", "2a", 0.3203, 0.4467, 0.8838], ["Br", "2a", 0.1575, 0.2411, 0.8368], ["Br", "2a", 0.6552, 0.3901, 0.5505]]}}, "values": {"formation_energy_eV_per_atom": 0.081, "energy_above_hull_meV_per_atom": 215, "cohesive_energy_eV_per_atom": 5.02, "band_gap_eV": 2.44, "gap_is_direct": false, "least_direct_gap_eV": 2.48, "density_g_per_cm3": 2.06, "volume_Å3_per_atom": 12.04, "magnetic_order": "none", "covalent_groups_of_non_metals_per_formula_unit": {"C12H8Br2S": 1}, "dimensions_of_bonding": 0, "is_polar": true, "nearest_neighbours_Å": {"C–H": 1.08, "C–C": 1.35, "C–S": 1.72, "C–Br": 1.87}, "neighbours": {"C1, C2, C3, C7, C8, C9, C10 and C11": "1 H at 1.08 to 1.09 Å and 2 C at 1.35 to 1.45 Å (C–C–C 113 to 126°)", "C4 and C6": "1 C at 1.36 to 1.38 Å, 1 S at 1.72 Å and 1 Br at 1.87 Å", "C5 and C12": "3 C at 1.38 to 1.45 Å", "H1, H2, H3, H4, H5, H6, H7 and H8": "1 C at 1.08 to 1.09 Å", "S": "2 C at 1.72 Å (90° apart)", "Br1 and Br2": "1 C at 1.87 Å"}, "lowest_mixture_of_other_formulas": [{"formula": "C", "share_of_atoms": 0.478}, {"formula": "CH4", "space_group": "I-43m", "share_of_atoms": 0.217, "formation_energy_eV_per_atom": -0.258, "structure_is_from": "the Materials Project"}, {"formula": "H3SBr", "space_group": "R3m", "share_of_atoms": 0.217, "formation_energy_eV_per_atom": -0.253, "structure_is_from": "OQMD"}, {"formula": "HBr", "space_group": "Cmc2_1", "share_of_atoms": 0.087, "formation_energy_eV_per_atom": -0.264, "structure_is_from": "the Materials Project"}], "energy_above_that_mixture_meV_per_atom": 215}, "measured": ["Measured at 100 K: a = 3.942 Å, b = 14.650 Å, c = 9.979 Å and β = 97.04° (Journal of Organic Chemistry, 2010; COD 4025261). The relaxed volume is 3.1% smaller. In the measured cell, the relaxed fractional coordinates put every atom but H within 0.06 Å of its measured place, and every H within 0.23 Å. A measured place of H is often rough, above all where it was found with X-rays, which hardly see H and put it too near the atom that it is bonded to.", "Measured: volume 12.43 Å³/atom (100 K, diffraction)."], "notes_on_the_results": {"notes": ["DFT reaches this structure both by itself and after a learned potential has taken the relaxation's first steps. No distortion of lower symmetry was looked for, except any that an order of spins or orbitals brings, so the crystal may be unstable against one.", "The strongest bonds, judged by their lengths, form separate C₁₂H₈SBr₂ groups, and the shortest contact between those is H–H at 2.30 Å. Between atoms other than H it is C–C at 3.32 Å.", "No moments survive from a start with parallel spins.", "The band gap is indirect, from Γ to the zone-boundary point k = (0.5, 0, 0). The least direct gap lies at Γ. Here k is in the reciprocal axes of the conventional cell."]}, "run_times": {"relaxation_and_ground_state": ["The learned potential PET-MAD, first guess at the structure, which DFT may not use (46 atoms): 35 s on 4 vCPUs (AMD EPYC).", "r²SCAN+rVV10 single point, 2 runs (46 atoms, spin-polarised): 10 s (20 k-points) and 21 s (16 k-points) on 16 vCPUs.", "r²SCAN+rVV10 relaxation, 5 runs (46 atoms): from 11 s (20 k-points, 2 steps) to 25 s (16 k-points, 10 steps) on 16 vCPUs (AMD EPYC), summing to 1.7 min.", "r²SCAN+rVV10 single point with band energies, 2 runs (46 atoms, 20 k-points): 11 s (bands at 10 k-points) and 21 s (bands at 55 k-points) on 16 vCPUs (AMD EPYC).", "Together these used 46 vCPU-minutes."]}}